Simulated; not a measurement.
{"formula": "Ti2CoPd9", "space_group": "P4/mmm", "property": "magnetic ground state among collinear orders", "method": {"name": "r²SCAN", "program": "dft", "known_error": "On metals of V to Ni other than oxides and halides in our tests, it told rightly whether a magnet has a net moment or is an antiferromagnet in 82 of 96, made strong magnets' net moments 14% too large on average, and gave moments to 13 of 22 that have no magnetic order. Its competing phases and elements may have used any of our builds. Put on one zero, their energies agreed within 0.13 meV per atom in nine of ten, but about one magnetic run in fifty ended in another state."}, "notes": ["The moments are spins alone, and a site's is that within a sphere whose radius is about 0.4 of its atom's shortest bond.", "r²SCAN puts the magnetic metals Cr, Fe and Co too low in energy beside many of their compounds, so one that has been made can seem unstable, most of all where that element is among its competing phases.", "Plain r²SCAN's moments in the antiferromagnetic metals that we tested were about right where the measured ones are large, but 1 to 2 μB too high where those are about 2 μB or less. Plain r²SCAN also gives moments, small or large, to many metals that have no magnetic order."], "caution": "Some of these results are doubtful; see the notes after them.", "values": {"magnetic_order": "antiferromagnetic", "kind_of_order_is_decided_in_this_method": true, "net_moment_μB_per_formula_unit": 0.0, "site_moments_μB": {"Co": [2.32, -2.32]}, "list_of_orders": [{"order": "the ground state's order (spins opposed in half of the Co–Co pairs at 3.88 Å and all at 11.67 Å)", "energy_meV_per_magnetic_atom": -61}, {"order": "spins opposed in half of the Co–Co pairs at 3.88 Å and none at 11.67 Å", "energy_meV_per_magnetic_atom": -60}, {"order": "spins opposed in all of the Co–Co pairs at 3.88 Å and none at 11.67 Å", "energy_meV_per_magnetic_atom": -55}, {"order": "spins opposed in none of the Co–Co pairs at 3.88 Å and all at 11.67 Å", "energy_meV_per_magnetic_atom": -11.3}, {"order": "parallel spins", "energy_meV_per_magnetic_atom": 0}]}, "structure": {"cell": {"a": 3.888, "c": 11.613}, "sites": [["Ti", "2g", 0, 0, 0.3275], ["Co", "1a", 0, 0, 0], ["Pd", "1c", 0.5, 0.5, 0], ["Pd", "2e", 0, 0.5, 0.5], ["Pd", "2h", 0.5, 0.5, 0.3345], ["Pd", "4i", 0, 0.5, 0.1685]], "relaxed_in": "r²SCAN", "starting_structure": "a calculated one from the Alexandria database"}, "ground_state": {"method": "r²SCAN", "program": "dft", "energy_above_hull_meV_per_atom": 27}, "notes_on_the_results": {"notes": ["By their coarse meshes of k-points, the list's energies can be several meV off.", "Spins are opposed in half of the Co–Co pairs at 3.89 Å and in all at 5.50 Å. The spins form alternating (101) layers, 3.7 Å apart.", "This is the lowest state found from seven collinear starts. The list's distances and energies, per Co, are from rougher runs with fewer k-points, on the structure relaxed from parallel spins. With the two compared states relaxed and with the full k-points, this state lies 65 meV per Co below parallel spins. The list leaves out further states, from +9.4 up."]}}